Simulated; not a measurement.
{"material": "amorphous SiO₂/largely crystalline HfO₂ with an oxide layer of 75% In and 25% La", "family": "dipole layers between amorphous silica and largely crystalline hafnia", "design": {"dopant": "La", "codopant": "In", "share": 75}, "added_cations_1e14_per_cm2": {"In": 5.44, "La": 1.81}, "method": "Learned potentials made this structure. NEP89 quenched the two films, and PET-MAD relaxed them, and then, with every mass set to 25 u, melted the middle of the stack at 5000 K, held it at 3200 K for 4.5 ps, cooled it to 1400 K in 9 ps and then to 100 K, and relaxed it. r²SCAN at 500 eV (PAW, Γ point, dipole correction) then relaxed it for up to 12 steps, towards 0.12 eV/Å. Atoms tagged 0 stayed where the potentials put them, and those tagged 2 moved as one body. The undoped stacks' and crystalline oxides' values were calculated beforehand in the DFT code, with the same PAW files. A threshold shift is the vacuum step of a blank, which is the same stack with a layer of HfO₂, less this stack's.", "check_against_measurements": "This method missed its check: for six elements, differences between mean shifts were 0.32 V off, where 0.25 was allowed and predicting no change gives 0.44. That supports a large change's direction, and not its size. The other quantities are unchecked. No measured shift was compared for In.", "limits": "There is no silicon channel, gate metal or fixed charge, and the layer was put at the interface by hand. The potentials have no explicit long-range electrostatics. PET-MAD's energies favour large dipoles more than r²SCAN's do, so it probably exaggerates differences between layers. The slab's free faces can set its gap. The melt's height is fixed by an assumed volume for each oxide, which the added thickness mostly repeats.", "note": "This is one small glass. Its step scatters from glass to glass by 0.6 to 1.2 V, depending on the layer, so only the mean of many is a prediction. A state's shares are as the DFT code divides it among the atoms, and another division would give other shares.", "zero_of_the_shifts": "The blank only adds HfO₂ to HfO₂, which should shift nothing, yet its vacuum step lies 0.26 ± 0.05 V from that of the stack with no layer, for an unknown cause. So the zero of these shifts is unsure by about that much, and those from the blank were mostly more negative than the measured ones. This layer's mean shift is negative from the blank and positive from the stack with no layer, so the calculation doesn't show which way it moves a threshold.", "threshold_shift_of_all_cells_V": {"mean": -0.252, "standard_error": 0.069, "cells": 127, "mean_from_the_stack_with_no_layer": 0.016}, "r2SCAN": {"vacuum_step_hafnia_less_silica_eV": -2.045, "slab_gap_eV": 2.721, "highest_filled_state_shares": {"O": 0.94, "Si": 0.01, "Hf": 0.03, "In": 0.02, "La": 0.01}, "lowest_empty_state_shares": {"O": 0.51, "Si": 0.0, "Hf": 0.07, "In": 0.41, "La": 0.01}, "threshold_shift_V": 0.991, "largest_force_left_eV_per_angstrom": 0.074, "dopants": {"In": {"effective_coordination_number": 4.7, "oxygen_bond_angstrom": 2.129, "share_of_its_oxygens_on_Si": 0.32, "share_of_its_oxygens_on_Hf": 0.64}, "La": {"effective_coordination_number": 4.91, "oxygen_bond_angstrom": 2.449, "share_of_its_oxygens_on_Si": 0.45, "share_of_its_oxygens_on_Hf": 0.45}}, "Si_O_Si_bridges": 44, "oxygens_on_one_Si": 8, "O_O_bonds": 0}, "structure_from_the_learned_potentials": {"cell_angstrom": [10.5, 10.5, 29.0], "elements": "O Si O O O Si Si Si Si O O Si O O Si O O Si O O O Si O O O O O Si Si Si O O O O O Si O Si O Si O O O Si Si O O O Si Si O O Si O Si O O O O O O Si O O Si O O O O O O Si Hf O O Hf O Hf O Hf O O Hf O Hf O O O O O Hf Hf Hf O O Hf O O O Hf O Hf O Hf O O O O Hf Hf Hf Hf O Hf O O O Hf O O O O O Hf O Hf O O O O Hf O O O O Hf O O O O O Hf O O O O O In O O In In In O O O O O O La In In La O", "tags": "00010110100001111010110111100011010001011100000110011110100001100101011122221121112222111111222122112222111122111222211221212211111221112122221111111111111111111111", "positions_angstrom": [[9.705, 2.914, 5.175], [5.353, 4.503, 6.586], [2.316, 9.972, 5.699], [6.21, 3.683, 10.531], [0.91, 6.389, 7.515], [9.171, 8.075, 11.875], [6.332, 9.892, 10.814], [0.956, 6.766, 5.916], [1.912, 5.444, 10.905], [6.154, 0.969, 7.781], [7.594, 1.298, 5.613], [10.492, 2.656, 8.325], [0.578, 3.699, 7.23], [7.226, 8.969, 9.787], [5.438, 2.28, 10.846], [1.59, 6.926, 10.178], [2.22, 9.922, 10.06], [9.18, 1.547, 5.951], [5.012, 9.928, 9.899], [6.654, 5.392, 6.206], [1.77, 2.278, 11.42], [3.881, 6.588, 12.975], [1.204, 1.643, 8.703], [8.744, 9.714, 11.943], [8.02, 7.405, 12.828], [6.53, 1.035, 11.089], [0.726, 4.608, 11.695], [7.882, 5.614, 7.212], [3.874, 9.891, 6.236], [2.011, 6.292, 8.701], [0.178, 7.803, 12.397], [6.497, 6.296, 9.878], [5.508, 2.968, 6.068], [2.508, 3.068, 13.825], [10.183, 0.298, 5.602], [0.75, 9.684, 6.165], [4.953, 0.424, 5.533], [7.643, 7.432, 9.468], [9.308, 1.839, 7.55], [2.906, 2.072, 12.599], [10.299, 0.128, 10.239], [4.417, 2.535, 12.084], [0.666, 5.363, 5.093], [6.073, 1.426, 6.215], [3.725, 6.947, 6.398], [9.153, 5.271, 6.367], [5.13, 4.514, 8.207], [2.22, 4.804, 9.415], [0.333, 3.046, 11.221], [10.303, 4.247, 5.908], [4.221, 5.457, 5.941], [10.154, 3.31, 9.76], [1.065, 0.072, 9.17], [0.116, 1.682, 15.085], [6.324, 4.751, 9.323], [3.804, 10.355, 7.8], [9.731, 2.048, 11.953], [2.442, 7.147, 5.462], [4.506, 8.368, 6.161], [0.769, 9.697, 7.798], [0.193, 8.203, 5.699], [6.527, 7.918, 13.192], [6.048, 9.138, 12.208], [7.91, 7.113, 7.862], [4.909, 0.551, 8.75], [3.242, 5.627, 11.797], [7.689, 4.542, 8.433], [4.538, 1.914, 9.543], [3.37, 6.848, 7.995], [3.33, 8.093, 12.85], [8.976, 7.342, 10.412], [9.889, 0.405, 11.794], [0.903, 6.581, 23.469], [0.895, 2.579, 21.9], [0.903, 5.104, 22.085], [4.401, 1.327, 23.481], [4.611, 3.731, 18.147], [2.604, 10.086, 18.332], [2.653, 5.43, 23.901], [0.67, 2.612, 19.734], [10.268, 5.079, 15.695], [9.439, 10.377, 16.729], [6.151, 3.99, 22.375], [6.153, 0.179, 23.907], [0.9, 1.324, 23.48], [7.899, 10.357, 22.086], [3.383, 5.907, 14.353], [2.637, 3.518, 20.015], [2.654, 8.897, 20.17], [2.64, 4.259, 16.39], [6.215, 5.544, 17.55], [4.553, 2.628, 19.744], [7.902, 6.58, 23.471], [4.398, 7.828, 21.893], [0.901, 10.359, 22.079], [0.414, 10.266, 15.224], [2.65, 2.621, 23.855], [7.896, 2.58, 21.895], [9.268, 1.552, 19.368], [9.838, 10.245, 18.656], [6.154, 7.87, 23.848], [7.9, 1.328, 23.479], [4.402, 10.355, 22.092], [2.651, 3.988, 22.379], [9.667, 3.903, 20.301], [0.435, 10.452, 12.967], [4.058, 0.865, 19.027], [7.393, 7.028, 16.936], [6.151, 9.242, 22.376], [9.65, 9.245, 22.365], [7.868, 8.887, 16.181], [2.758, 4.943, 18.276], [6.491, 1.795, 18.735], [4.402, 6.575, 23.476], [2.645, 7.873, 23.846], [9.644, 2.624, 23.857], [7.897, 7.83, 21.886], [0.987, 7.477, 19.674], [1.208, 6.247, 18.007], [9.652, 5.435, 23.899], [4.4, 5.104, 22.086], [0.72, 3.595, 18.033], [9.652, 7.875, 23.836], [4.388, 7.541, 19.648], [4.398, 2.576, 21.896], [2.65, 9.241, 22.371], [0.869, 8.889, 18.227], [2.748, 6.343, 19.965], [9.507, 6.608, 19.333], [6.073, 9.001, 20.258], [7.89, 7.714, 19.784], [9.652, 0.18, 23.897], [6.152, 5.428, 23.899], [9.681, 8.992, 20.286], [2.217, 0.21, 16.486], [7.907, 3.033, 19.699], [2.647, 0.178, 23.9], [7.947, 9.194, 18.377], [7.901, 5.107, 22.084], [0.904, 7.829, 21.882], [6.148, 2.621, 23.85], [9.649, 3.992, 22.38], [6.144, 3.767, 20.355], [5.976, 4.277, 15.946], [4.3, 8.887, 18.083], [9.545, 8.539, 15.115], [1.16, 0.781, 19.179], [4.091, 3.968, 14.931], [4.62, 1.88, 15.236], [6.289, 6.523, 19.495], [9.815, 5.25, 17.712], [1.957, 9.299, 11.963], [5.945, 10.227, 18.562], [6.414, 0.033, 16.523], [4.313, 6.251, 17.908], [3.074, 0.495, 12.99], [6.446, 8.563, 14.682], [5.509, 6.664, 12.973], [7.866, 4.332, 18.135], [4.024, 10.056, 14.917], [0.978, 3.336, 15.639], [5.978, 2.239, 16.682], [0.799, 6.9, 14.548], [1.828, 8.852, 14.862]]}, "structure_after_r2SCAN": {"cell_angstrom": [10.5, 10.5, 29.0], "elements": "O Si O O O Si Si Si Si O O Si O O Si O O Si O O O Si O O O O O Si Si Si O O O O O Si O Si O Si O O O Si Si O O O Si Si O O Si O Si O O O O O O Si O O Si O O O O O O Si Hf O O Hf O Hf O Hf O O Hf O Hf O O O O O Hf Hf Hf O O Hf O O O Hf O Hf O Hf O O O O Hf Hf Hf Hf O Hf O O O Hf O O O O O Hf O Hf O O O O Hf O O O O Hf O O O O O Hf O O O O O In O O In In In O O O O O O La In In La O", "tags": "00010110100001111010110111100011010001011100000110011110100001100101011122221121112222111111222122112222111122111222211221212211111221112122221111111111111111111111", "positions_angstrom": [[9.705, 2.914, 5.175], [5.353, 4.503, 6.586], [2.316, 9.972, 5.699], [6.211, 3.677, 10.526], [0.91, 6.389, 7.515], [9.189, 8.05, 11.839], [6.326, 9.883, 10.806], [0.956, 6.766, 5.916], [1.904, 5.398, 10.868], [6.154, 0.969, 7.781], [7.594, 1.298, 5.613], [10.492, 2.656, 8.325], [0.578, 3.699, 7.23], [7.224, 8.965, 9.784], [5.43, 2.282, 10.841], [1.595, 6.902, 10.188], [2.182, 9.906, 10.067], [9.18, 1.547, 5.951], [5.008, 9.921, 9.895], [6.654, 5.392, 6.206], [1.746, 2.248, 11.326], [3.926, 6.524, 12.862], [1.204, 1.643, 8.703], [8.756, 9.686, 11.924], [8.037, 7.36, 12.765], [6.504, 1.024, 11.115], [0.725, 4.582, 11.68], [7.882, 5.614, 7.212], [3.874, 9.891, 6.236], [2.011, 6.292, 8.701], [0.183, 7.764, 12.383], [6.504, 6.296, 9.88], [5.508, 2.968, 6.068], [2.399, 2.987, 13.727], [10.183, 0.298, 5.602], [0.75, 9.684, 6.165], [4.953, 0.424, 5.533], [7.645, 7.43, 9.455], [9.308, 1.839, 7.55], [2.873, 2.022, 12.501], [10.251, 0.135, 10.18], [4.386, 2.554, 12.063], [0.666, 5.363, 5.093], [6.073, 1.426, 6.215], [3.725, 6.947, 6.398], [9.153, 5.271, 6.367], [5.13, 4.514, 8.207], [2.2, 4.784, 9.374], [0.312, 3.03, 11.194], [10.303, 4.247, 5.908], [4.221, 5.457, 5.941], [10.124, 3.315, 9.747], [1.055, 0.071, 9.158], [-0.069, 1.629, 14.967], [6.326, 4.75, 9.32], [3.804, 10.355, 7.8], [9.714, 2.033, 11.928], [2.442, 7.147, 5.462], [4.506, 8.368, 6.161], [0.769, 9.697, 7.798], [0.193, 8.203, 5.699], [6.527, 7.818, 13.096], [6.065, 9.105, 12.197], [7.91, 7.113, 7.862], [4.909, 0.551, 8.75], [3.258, 5.548, 11.726], [7.689, 4.542, 8.433], [4.527, 1.905, 9.547], [3.37, 6.848, 7.995], [3.435, 8.044, 12.72], [8.998, 7.34, 10.371], [9.877, 0.394, 11.738], [0.739, 6.531, 23.212], [0.731, 2.529, 21.644], [0.739, 5.054, 21.828], [4.237, 1.277, 23.224], [4.433, 3.883, 17.989], [2.464, 10.108, 18.116], [2.489, 5.381, 23.644], [0.518, 2.615, 19.493], [10.102, 5.01, 15.459], [9.288, 10.363, 16.527], [5.986, 3.94, 22.118], [5.989, 0.129, 23.651], [0.735, 1.274, 23.224], [7.735, 10.308, 21.83], [3.44, 5.876, 14.258], [2.468, 3.514, 19.785], [2.504, 8.893, 19.914], [2.472, 4.293, 16.151], [6.012, 5.476, 17.401], [4.384, 2.655, 19.482], [7.738, 6.53, 23.215], [4.234, 7.778, 21.637], [0.737, 10.309, 21.823], [0.361, 10.232, 15.078], [2.486, 2.571, 23.599], [7.732, 2.53, 21.639], [9.128, 1.526, 19.156], [9.701, 10.24, 18.443], [5.99, 7.82, 23.592], [7.736, 1.279, 23.223], [4.238, 10.305, 21.836], [2.487, 3.939, 22.123], [9.502, 3.876, 20.058], [0.436, 10.442, 12.894], [3.922, 0.877, 18.796], [7.362, 6.958, 16.962], [5.987, 9.192, 22.12], [9.486, 9.195, 22.109], [7.836, 8.785, 16.044], [2.578, 4.976, 18.036], [6.341, 1.803, 18.43], [4.238, 6.525, 23.219], [2.481, 7.823, 23.59], [9.48, 2.575, 23.6], [7.733, 7.78, 21.63], [0.806, 7.477, 19.405], [1.022, 6.296, 17.691], [9.488, 5.385, 23.642], [4.236, 5.054, 21.829], [0.585, 3.633, 17.815], [9.488, 7.826, 23.58], [4.219, 7.55, 19.38], [4.234, 2.526, 21.639], [2.486, 9.191, 22.115], [0.732, 8.9, 17.97], [2.561, 6.346, 19.697], [9.371, 6.563, 19.137], [5.907, 8.977, 19.99], [7.719, 7.646, 19.494], [9.488, 0.131, 23.64], [5.987, 5.379, 23.643], [9.535, 8.944, 20.03], [2.089, 0.224, 16.27], [7.758, 2.982, 19.464], [2.482, 0.128, 23.643], [7.804, 9.207, 18.18], [7.737, 5.058, 21.827], [0.739, 7.78, 21.626], [5.984, 2.571, 23.594], [9.485, 3.942, 22.123], [5.995, 3.718, 20.109], [5.917, 4.197, 15.788], [4.163, 8.928, 17.807], [9.554, 8.402, 15.087], [1.015, 0.79, 18.934], [4.003, 3.884, 14.798], [4.543, 1.818, 15.098], [6.078, 6.47, 19.33], [9.609, 5.254, 17.455], [1.93, 9.188, 11.944], [5.806, 10.239, 18.308], [6.372, -0.024, 16.26], [4.145, 6.329, 17.63], [3.074, 0.448, 12.861], [6.408, 8.373, 14.617], [5.555, 6.548, 12.819], [7.72, 4.294, 17.935], [4.008, 9.971, 14.752], [0.835, 3.286, 15.432], [6.135, 2.126, 16.296], [0.841, 6.806, 14.553], [1.823, 8.844, 14.639]]}, "run_times": ["melt and quench of 2 cells with the learned potential PET-MAD, 64 runs (164 atoms): 2,007 to 5,425 s each on 4 vCPUs (AMD EPYC, Intel Xeon).", "r²SCAN relaxation, 127 runs (164 atoms): 134 to 1,088 s each on 16 vCPUs (AMD EPYC, Intel Xeon).", "HSE06 single point, 4 runs (164 atoms): 428 to 749 s each on 16 vCPUs (AMD EPYC)."]}